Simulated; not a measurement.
{"formula": "ZrNiRh2", "space_group": "P4/mmm", "property": "electric field gradients and quadrupole couplings", "method": {"name": "r²SCAN", "program": "dft", "known_error": "In our tests on 74 crystals, none a known magnet or with a U, 83 quadrupole couplings lay typically 10% from the measured ones, but small ones can be far off, and in four salts with nearly degenerate d orbitals Fe's Mössbauer splittings were mostly 1.6 to 3 times too large."}, "notes": ["The gradients are for atoms at rest. Vzz is the tensor's principal value of largest size. A coupling is the size of eQVzz/h, for the isotope's tabulated quadrupole moment Q (Stone, IAEA, INDC(NDS)-0833, 2021).", "The gradients are those of the magnetic state, whose order, uneven filling of the orbitals or slight distortion can give a site a gradient or an asymmetry that the structure's symmetry forbids. Where it makes a site's atoms differ, the largest is given. An NQR line leaves out the hyperfine field of that order, which would split it.", "The remaining notes are on the crystal's structure and ground state.", "r²SCAN can give a metal moments that are too large, or that the real one lacks, and can choose the wrong order."], "caution": "Some of these results are doubtful; see the notes after them.", "structure": {"cell": {"a": 3.93, "c": 3.761}, "sites": [["Zr", "1a", 0, 0, 0], ["Ni", "1c", 0.5, 0.5, 0], ["Rh", "2e", 0, 0.5, 0.5]], "relaxed_in": "r²SCAN", "starting_structure": "a calculated one from the Alexandria database"}, "values": {"sites": {"Zr": {"Vzz_1e21_V_per_m2": -0.41, "asymmetry": 0.0, "isotope": "91Zr", "quadrupole_coupling_size_MHz": 1.76, "highest_NQR_line_MHz": 0.529}, "Ni": {"Vzz_1e21_V_per_m2": 0.0}, "Rh": {"Vzz_1e21_V_per_m2": -6.45, "asymmetry": 0.24}}}, "ground_state": {"method": "r²SCAN", "program": "dft", "energy_above_hull_meV_per_atom": 0, "magnetic_order": "ferromagnetic"}, "notes_on_the_results": {"notes": ["At Ni, Vzz is under 0.005 in size, and is counted as zero.", "At Zr and Rh, a coarser mesh of k-points may change the gradient by up to a quarter, or by 0.04 × 10²¹ V/m² where it is small."]}, "run_times": {"this_property": ["r²SCAN single point with electric field gradients, 2 runs (4 atoms, spin-polarised): 47 s (6,750 k-points) and 91 s (16,464 k-points) on 16 vCPUs (AMD EPYC)."]}}